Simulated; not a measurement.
{"formula": "Sr2Si", "space_group": "Pnma", "property": "point defect", "of": {"defect": "Si vacancy"}, "method": {"name": "HSE06 supercell at one k-point, with the atoms held where r²SCAN left them after a search in PBEsol, and corrected for its size", "program": "VASP 6.6.1, with our DFT code for the band gap and the permittivities, and pydefect 0.10.1 for the correction", "known_error": "Seven anion vacancies' levels were 0.5 eV from measured ones on average."}, "notes": ["Charges from +4 to 0 were calculated, in a supercell of 48 atoms whose images lie 12.6 Å apart. There, at one mean-value k-point, away from Γ, VASP relaxed eleven defect structures with PBEsol, and then, with r²SCAN, the best at each charge that the defect held. A relaxation stops, often at its first step in the second functional, once it is predicted to gain under 4 meV more in the first or 8 meV in the second, and that gain is counted. One that runs out of steps may have up to 50 meV left. The size correction (after Kumagai and Oba) uses a static permittivity of 22 to 26 by axis."], "caution": "Some of these results are doubtful; see the notes after them.", "structure": {"cell": {"a": 8.132, "b": 5.142, "c": 9.58}, "sites": [["Sr", "4c", 0.0187, 0.25, 0.1739], ["Sr", "4c", 0.1506, 0.25, 0.5785], ["Si", "4c", 0.2532, 0.25, 0.8985]], "relaxed_in": "r²SCAN", "starting_structure": "a measured one from the Crystallography Open Database"}, "values": {"host_band_gap_eV": 0.82, "stable_charges": [2, 1, 0], "further_charges_may_be_stable": true, "transition_levels": [{"charges": "+2/+1", "above_valence_band_eV": 0.63, "below_conduction_band_eV": 0.19}, {"charges": "+1/0", "above_valence_band_eV": null, "below_conduction_band_eV": null}]}, "ground_state": {"method": "r²SCAN", "program": "our DFT code", "energy_above_hull_meV_per_atom": 0, "magnetic_order": "none"}, "notes_on_the_results": {"notes": ["VASP then ran HSE06 on four of the defect's structures and on the perfect cell, with the atoms held. Those are the states that were stable in r²SCAN or might become so, and the hybrid hasn't tested any other charge. The valence-band top is the perfect cell's highest level, moved by r²SCAN's step from its k-point to the true top, and the gap of 0.8 eV is HSE06's by our DFT code.", "As the Fermi level rises through the gap, the defect's charge goes from +2 to +1, then 0. (+2/+1) lies 0.63 eV above the valence-band top and 0.19 eV below the conduction-band bottom. (+1/0) isn't settled: at a charge of 0, a further electron may well be held like the one before it, but this method can't show by how much. It isn't known whether the defect can turn negative.", "Counting from the valence-band top, the study from r²SCAN's energies, in the same gap, has (+2/+1) at 0.61 eV; (+1/0) not settled.", "At a charge of +2, its 9 nearest Sr (at first 3.18 to 3.83 Å away) move by up to 0.3 Å outwards and 0.1 Å inwards. At a charge of +1, with one unpaired electron and 71% of the atoms' spin on five Sr, its 9 nearest Sr (at first 3.18 to 3.83 Å away) move by up to 0.2 Å outwards and 0.1 Å inwards.", "These further numbers aren't settled. By HSE06's own states, at +3, +2, +1 and 0, (+1/0) lies 0.06 eV inside the conduction band. The energy of so spread an electron depends on the cell. At its one k-point, the perfect crystal's lowest empty level lies 0.51 eV above the conduction-band bottom, and the electron gains up to 0.08 eV by exchange with itself.", "The remaining notes are on the crystal's structure and ground state.", "At its size, the gap in r²SCAN is typically 20 to 40% too narrow, by our tests, and can be under half the real one."]}, "run_times": {"this_property": ["Our DFT code, r²SCAN single point (12 atoms, 24 k-points): 4 s on 4 vCPUs (Intel Xeon 6975P-C).", "Our DFT code, HSE06 single point with band energies (12 atoms, 54 k-points, bands at 3 k-points): 86 s on 32 vCPUs (AMD EPYC).", "Our DFT code, r²SCAN single point with band energies (12 atoms, 54 k-points, bands at 4 k-points): 6 s on 4 vCPUs (AMD EPYC 9R45).", "Our DFT code, r²SCAN DFPT Γ-point phonons, permittivity and Born charges with their ground state (12 atoms, 108 k-points, further k-points of its own for the field's response): 5.6 min on 4 vCPUs (Intel Xeon 6975P-C).", "pydefect, finite-size charge corrections, 15 runs: 2 to 4 s each on 4 vCPUs (AMD EPYC), summing to 41 s.", "Its runs, timed or not, include those on the perfect crystal, and the semilocal search for the defect's structures."]}}